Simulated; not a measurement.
{"formula": "CdGaPS", "space_group": "R3m", "property": "point defect", "of": {"defect": "Eu on Cd's site"}, "method": {"name": "r²SCAN supercell at one k-point, searched from several starting structures in PBEsol, corrected for its size, and set against HSE06's band edges", "program": "VASP 6.6.1, with our DFT code for the band edges and the permittivity, and pydefect 0.10.1 for the correction", "known_error": "Levels of a 4f shell weren't checked against measurement, but in r²SCAN Eu's lay 1.1 and 2.9 eV nearer the valence band, in two crystals, than an empirical model of spectra puts them; formation energies were 0.5 eV off for Schottky and Frenkel pairs, nearly all in halides, and a like calculation of neutral oxygen vacancies was 0.8 eV off."}, "notes": ["Charges from +1 to −1 were calculated, in a supercell of 48 atoms whose images lie 10.6 Å apart. There, at one mean-value k-point, away from Γ, VASP relaxed ten defect structures with PBEsol, and then, with r²SCAN, the best at each charge that the defect held. A relaxation stops, often at its first step in the second functional, once it is predicted to gain under 4 meV more in the first or 8 meV in the second, and that gain is counted. One that runs out of steps may have up to 50 meV left. The size correction (after Kumagai and Oba) uses a static permittivity of 10.5 to 10.6 by axis.", "Where Eu has a partly filled d or f shell, its levels are less sure, since r²SCAN misplaces such a shell. Spin–orbit coupling is left out, though it is strong in the f shell of Eu.", "Each charge's spin was set by Hund's rule. Only the nearest neighbours are listed, so longer bonds may be left out.", "The remaining notes are on the crystal's structure and ground state.", "The gap in r²SCAN is typically 20 to 30% too narrow, by our tests."], "caution": "Some of these results are doubtful; see the notes after them.", "values": {"host_band_gap_eV": 2.13, "stable_charges": [1, 0], "transition_levels": [{"charges": "+1/0", "above_valence_band_eV": 0.55, "below_conduction_band_eV": 1.58}], "formation_energy_with_fermi_level_at_valence_band_top_eV": {"+1": 1.22, "0": 1.77}, "formation_energy_with_fermi_level_in_mid_gap_eV": 1.77, "growth_for_these_energies": {"favours_the_defect": "most", "chemical_potentials_from_elements_at_0_K_eV": {"Eu": -3.29, "Cd": 0.0}, "in_equilibrium_with": ["the phases into which the crystal would decompose, in its place", "solid CdS from the Materials Project", "solid EuS from the Materials Project"]}, "unpaired_electrons": {"+1": 6, "0": 7}, "capture_of_a_carrier": {"charge_before": 1, "captures": "electron", "zero_phonon_line_eV": 1.58, "relaxation_energy_eV": 0.1, "mean_phonon_energy_meV": null, "huang_rhys_factor": null, "classical_barrier_to_nonradiative_capture_eV": null, "emission_peak_if_radiative_eV": 1.48, "emission_width_at_300_K_eV": 0.17}}, "structure": {"cell": {"a": 3.949, "c": 19.997}, "sites": [["Cd", "3a", 0, 0, 0], ["Ga", "3a", 0, 0, 0.4949], ["P", "3a", 0, 0, 0.1261], ["S", "3a", 0, 0, 0.6112]], "relaxed_in": "r²SCAN", "starting_structure": "a calculated one, made by putting other elements into a structure from the Materials Project or the Crystallography Open Database and relaxing it with the learned potential PET-OMat"}, "ground_state": {"method": "r²SCAN", "program": "our DFT code", "energy_above_hull_meV_per_atom": 39, "magnetic_order": "none"}, "notes_on_the_results": {"notes": ["Aligned by the mean electrostatic potential, HSE06's valence-band top lies 0.29 eV below r²SCAN's, and its conduction-band bottom 0.17 eV above r²SCAN's, whose gap is 1.67 eV with the supercell's settings. Unless it is said below, a deep level stays put while those edges move, so its depth changes by that edge's shift.", "At a charge of +1, with six unpaired electrons and 94% of the atoms' spin on one Eu, it has 3 S at 2.66 Å and 1 P at 2.78 Å, where Cd had 1 P at 2.52 Å and 3 S at 2.54 Å. At a charge of 0, with seven unpaired electrons and 98% of the atoms' spin on one Eu, it has 3 S at 2.69 Å and 1 P at 2.79 Å, where Cd had 1 P at 2.52 Å and 3 S at 2.54 Å.", "These energies put the crystal 39 meV per atom above its competing phases of other formulas, so it is taken as level with them, which narrows the chemical potentials' range or fixes them.", "At a charge of +1 the defect can capture an electron from the conduction-band bottom, which frees 1.58 eV. The atoms then move, by 0.8 amu^½ Å in mass-weighted distance, and give 0.10 eV to phonons, so the emission peaks at 1.48 eV. Of that relaxation, 0.06 eV is the correction for the cell's size, mostly for the ions' polarisation beyond it. The motion and its forces are only those within the cell. They relax too little within the cell for the phonons' energy to be told from noise, but by a classical estimate the band is 0.17 eV wide at half its height at 300 K. As it came, that energy is 31 meV, for a Huang–Rhys factor of 3.1, which is only for information. The two states' parabolas cross 5.6 eV up, which is the classical barrier to capture without light. Any error in HSE06's gap passes into these energies. This isn't the light of a transition within Eu's own d or f shells, which wasn't calculated. With so little relaxation the barrier can't be told from noise either. In our tests in GaN, this method's emission peaks were 0.15 to 0.9 eV too low."]}, "run_times": {"this_property": ["Our DFT code, r²SCAN single point (4 atoms, 108 k-points): 5 s on 4 vCPUs (AMD EPYC).", "Our DFT code, HSE06 single point (4 atoms, 108 k-points): 11 s on 16 vCPUs (AMD EPYC).", "Our DFT code, r²SCAN single point with band energies (4 atoms, 256 k-points, bands at 4 k-points): 8 s on 4 vCPUs (AMD EPYC).", "Our DFT code, r²SCAN DFPT Γ-point phonons, permittivity and Born charges with their ground state (4 atoms, 196 k-points, 784-point k-mesh for the density and further k-points of its own for the field's response): 95 s on 4 vCPUs (AMD EPYC).", "pydefect, finite-size charge corrections, 10 runs: 2 to 3 s each on 4 vCPUs, summing to 25 s.", "Its runs, timed or not, include those on the perfect crystal, and any on an element, but not those behind its hull of competing phases."]}}